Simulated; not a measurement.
{"formula": "BaBAsO5", "space_group": "P3_121", "property": "lattice thermal conductivity", "of": {"temperature_K": 600}, "method": {"name": "the phonons' Boltzmann equation with three-phonon, four-phonon and isotope scattering, and wave-like tunnelling between branches, on forces from r²SCAN", "program": "The DFT code, phono3py 4.13 and FourPhonon 1.3, with our own scripts for the force constants", "known_error": "In our tests near 300 K, some in PBEsol, crystals that were too anharmonic for this method or had imaginary modes came out at 0.3 to 4 times the measured value."}, "notes": ["An element's sites are numbered in the order in which the structure lists them.", "Wavevectors q are in the reciprocal axes of the conventional cell.", "The remaining notes are on the crystal's structure and ground state.", "The gap in r²SCAN is typically 20 to 30% too narrow, by our tests."], "caution": "Some of these results are doubtful; see the notes after them.", "structure": {"cell": {"a": 7.32, "c": 7.122}, "sites": [["Ba", "3a", 0.3905, 0, "1/3"], ["B", "3a", 0.9037, 0, "1/3"], ["As", "3b", 0.3951, 0, "5/6"], ["O", "3b", 0.9715, 0, "5/6"], ["O", "6c", 0.1438, 0.3225, 0.023], ["O", "6c", 0.1508, 0.5845, 0.3151]], "relaxed_in": "r²SCAN", "starting_structure": "a measured one from the Crystallography Open Database"}, "values": {"conductivity_W_per_m_K": null}, "ground_state": {"method": "r²SCAN", "program": "dft", "energy_above_hull_meV_per_atom": 0, "magnetic_order": "none"}, "notes_on_the_results": {"notes": ["The conductivity isn't settled, since the calculation gives its phonons a mean width of 12.0% of their frequencies, which is too wide for the method, whose limit is 8%. That width may be the method's error, since the crystal has stiff bonds, with phonons up to 1125 cm⁻¹, and where such bonds swing, as in a molecular ion, this method can overstate four-phonon scattering. Without four-phonon scattering, whose calculated rates are unsure once they are so high, the mean width would be 4.4%. The fitted force constants give no imaginary phonon.", "The solution itself came to 1.21 W/(m K), as a mean over directions. That and the figures below may be far off, and count as no values. In our tests, crystals that were too anharmonic mostly came out at 0.4 to 0.9 times their measured conductivities, but CuI at 4 times. The force constants were fitted to the forces in 58 randomly displaced supercells, with Born charges found by perturbation theory with r²SCAN.", "By direction, the solution came to 0.74 W/(m K) in the plane of a and b, and 2.14 along c.", "The heat capacity is 2.63 MJ/(m³ K). In displacements as large as classical thermal motion's, the cubic forces are 20% of the harmonic ones. The strongest bonds set that figure, which says little of a loosely held atom. Over all the modes, most of which carry little heat, the phonons' widths are on average 12.0% of their frequencies, and would be 4.4% without four-phonon scattering. Four-phonon collisions make 32% of the scattering of those that carry the heat.", "Half of the heat is carried by phonons below 192 cm⁻¹, and nine tenths below 675, in a spectrum that reaches 1125. Half is carried by free paths of over 1.2 nm, in modes that hold 2.1% of the heat capacity. Half is carried by phonons that are faster than 2.7 km/s, and half by those that live longer than 0.41 ps. These medians follow whichever modes still carry the heat, so more scattering can raise them. Those figures are of the mean over directions. In the worst one, half of the heat is carried by modes that hold 0.08% of the heat capacity, and the carriers' velocities have a median component that way of 2.1 km/s, and their lifetimes a median of 2.4 ps. In the best, those are 2.6%, 2.8 km/s and 0.34 ps.", "By frequency, in steps of 100 cm⁻¹ from zero, the shares of the heat are 40, 13, 5, 9, 5, 8, 11, 3, 1 and 1%, with 5% above 1000. By branch, counted from the lowest at each wavevector, the first 6 carry 14, 15, 7, 1, 1 and 1%, and the other 66 together 62%.", "These are the 8 modes with the largest shares of the heat on this mesh of 343 wavevectors, each with its number of equivalent wavevectors, its frequency, speed and lifetime, and their joint share: branch 2 at q = (1/7, 0, 0), ×6, 22 cm⁻¹, 2.8 km/s, 9.3 ps, 5.4%; branch 3 at q = (1/7, 0, 0), ×6, 39 cm⁻¹, 4.5 km/s, 2.5 ps, 3.8%; branch 1 at q = (1/7, 0, 0), ×6, 20 cm⁻¹, 2.5 km/s, 7.4 ps, 3.5%; branch 1 at q = (0, 0, 1/7), ×2, 19 cm⁻¹, 2.8 km/s, 18 ps, 3.3%; branch 2 at q = (0, 0, 1/7), ×2, 19 cm⁻¹, 2.9 km/s, 13 ps, 2.6%; branch 1 at q = (0, 1/7, 1/7), ×6, 28 cm⁻¹, 2.6 km/s, 4.6 ps, 2.0%; branch 1 at q = (1/7, 0, 1/7), ×6, 28 cm⁻¹, 2.6 km/s, 3.8 ps, 1.6%; branch 2 at q = (1/7, 1/7, 0), ×6, 35 cm⁻¹, 2.2 km/s, 4.6 ps, 1.2%. The modes nearest Γ also stand for the longer waves that the mesh misses, so their shares, and those of the lowest frequencies, depend on the mesh. The four-phonon rates are sampled at random, so the lifetime and share of a mode that is scattered mostly that way can be far off.", "It would be 36% higher without four-phonon scattering, 2% higher with one isotope of each element, and the same by relaxation times, which treat every collision as resisting the flow. Tunnelling between modes gives 55% of it, or 0.67 W/(m K), which is left out of the shares of the heat above. Our own correction for the longest sound waves, which phono3py's mesh samples poorly, gives 5% of the conductivity. In grains of 100 nm, whose walls scatter every phonon, it is 1.17 W/(m K), or 97% as much. Of the heat in those grains, tunnelling aside, half is carried below 203 cm⁻¹ and nine tenths below 723, and the lowest three branches carry 32%. With the bulk crystal's tunnelling, the conductivity within such a grain is 0.71 W/(m K) along a, 0.71 along b and 2.08 along c. Tunnelling isn't calculated again for the mean values without four-phonon scattering, with one isotope of each element and in grains, but is held at 0.67 W/(m K).", "By the fitted force constants, the lowest optical mode at Γ is 54 cm⁻¹, moving the atoms mostly perpendicular to c, with 65% of its kinetic energy on O (51% on O3) and 34% on As; and the lowest mode of the waves that double the cell, at M, is 47 cm⁻¹, with 41% of its kinetic energy on O (26% on O3 and 12% on O2), 32% on Ba and 24% on As.", "At 600 K its phonons are strongly damped. Heat then also shifts their frequencies, which is left out, and can change the value by a third or more. The widths and the four-phonon share may be too high, and the conductivity too low, since the crystal has stiff bonds, with phonons up to 1125 cm⁻¹, and where such bonds swing, as in a molecular ion, this method can overstate four-phonon scattering.", "A separate calculation of its harmonic spectrum, by frozen waves, found no imaginary mode at its own wavevectors.", "The remaining notes are on the crystal's structure and ground state.", "The crystal's relaxation began in space group P3_1 with 24 atoms in the primitive cell, and ended within 0.03 Å of the higher symmetry of space group P3_121."]}, "run_times": {"this_property": ["Drawing of randomly displaced supercells: 2 s on 4 vCPUs (Intel Xeon).", "r²SCAN single point, 60 runs: from 7 s (96 atoms, 2 k-points) to 32 s (120 atoms, 2×2×2 k-mesh) on 16 vCPUs (AMD EPYC), summing to 14 min.", "r²SCAN single point, 2 runs (72 atoms, 2 k-points): 15 to 22 s each on 4 vCPUs (AMD EPYC).", "r²SCAN DFPT permittivity and Born charges with their ground state (24 atoms, 4×4×4 k-mesh, further k-points of its own for the field's response): 20 s on 16 vCPUs (AMD EPYC).", "phono3py and FourPhonon, phonon Boltzmann transport with three-phonon scattering and randomly sampled four-phonon processes, after a fit of force constants to given forces (24 atoms, 343 three-phonon q-points): 5.5 min on 16 vCPUs (AMD EPYC).", "Together these used 5.4 vCPU-hours."]}}